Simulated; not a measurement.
{"formula": "Lu2Mo4O15", "space_group": "P2_1/c", "property": "orbital make-up of the electronic states", "method": {"name": "r²SCAN, with Löwdin's projections of the states", "program": "our DFT code", "known_error": "In our tests on 61 crystals, our DFT code and VASP agreed within 0.05 eV on a centre and 1 point on a share nine times in ten, but another choice of orbitals often changes a share by 10 to 60% of itself, and typically moves a centre by 0.1 eV, or by 0.3 for an early metal's d and 0.7 for a metal's p."}, "notes": ["Our DFT code projects the states on free atoms' orbitals, made orthogonal by Löwdin's method, and our own script averages over energy, so counts and shares are approximate.", "A shell's centre is the mean energy of the middle 80% of its filled states, over all its element's atoms, and its marks are the means around their 10% and 90% points. Its count includes its share of the bonds, so a formally empty shell has one too.", "What a shell has below the lowest energy that is counted, as in the 2s bands of N, O and F, is left out, so its count can be short.", "Energies are from the valence-band top, and states are counted down to −12 eV. A shell may have gaps between its marks, so its centre is a mean and needn't be a level. Weight in a distant band can pull a mark far out, and the centre too.", "The shares of the highest filled and the lowest empty state are means over any states that are degenerate with them. Those within 0.3 eV can differ, since a flatter band nearby can outweigh that state.", "The rest of the states lies in shells that aren't named, such as most elements' outer s, or in no orbital, as between the atoms. Most metals' empty p shells aren't projected on, so their neighbours' counts and shares take in part of that weight.", "The d shell of Lu is wide enough to take in part of the neighbours' states, so its weight in the filled states can be too high.", "r²SCAN puts Lu's filled 4f levels too high, so their centre is too shallow, and their share of the highest filled states can be too high.", "These states are calculated without spin–orbit coupling, which would split Lu 4f.", "The remaining notes are on the crystal's structure and ground state.", "In a wide-gap oxide of Ti, V, Nb, Ta, Mo or W, the gap in r²SCAN is typically 0 to 15% below the measured edge of absorption, by our tests."], "structure": {"cell": {"a": 6.743, "b": 9.487, "c": 10.467, "beta": 105}, "sites": [["Lu", "4e", 0.2894, 0.0225, 0.7249], ["Mo", "4e", 0.1196, 0.0969, 0.1568], ["Mo", "4e", 0.4211, 0.7432, 0.9902], ["O", "2a", 0, 0, 0], ["O", "4e", 0.0493, 0.0295, 0.2944], ["O", "4e", 0.1125, 0.2198, 0.6472], ["O", "4e", 0.256, 0.6353, 0.3825], ["O", "4e", 0.2808, 0.6524, 0.0845], ["O", "4e", 0.3793, 0.0559, 0.1835], ["O", "4e", 0.3779, 0.1657, 0.8993], ["O", "4e", 0.475, 0.1242, 0.603]], "relaxed_in": "r²SCAN", "starting_structure": "a calculated one from the Materials Project"}, "values": {"filled_shells": {"Lu 5d": {"electrons_per_atom": 1.1, "centre_eV": -2.75, "lower_mark_eV": -4.3, "upper_mark_eV": -0.9}, "Lu 4f": {"electrons_per_atom": 14.0, "centre_eV": -1.37, "lower_mark_eV": -1.8, "upper_mark_eV": -0.9}, "Mo 4d": {"electrons_per_atom": 3.4, "centre_eV": -3.63, "lower_mark_eV": -4.7, "upper_mark_eV": -2.3}, "O 2p": {"electrons_per_atom": 4.7, "centre_eV": -1.93, "lower_mark_eV": -4.2, "upper_mark_eV": -0.3}}, "shares_within_0.3_eV_of_the_valence_band_top_percent": {"O 2p": 94, "Lu 4f": 4, "Mo 4d": 1, "the rest": 2}, "shares_within_0.3_eV_of_the_conduction_band_bottom_percent": {"Mo 4d": 59, "O 2p": 32, "Lu 5d": 4, "the rest": 5}, "shares_of_the_highest_filled_state_percent": {"O 2p": 96, "Lu 4f": 2, "Mo 4d": 1, "the rest": 1}, "shares_of_the_lowest_empty_state_percent": {"Mo 4d": 59, "O 2p": 28, "Lu 5d": 9, "the rest": 3}}, "ground_state": {"method": "r²SCAN", "program": "our DFT code", "energy_above_hull_meV_per_atom": 0, "magnetic_order": "none"}, "run_times": {"this_property": ["Our DFT code, r²SCAN single point with density of states (42 atoms, 36 k-points, 324-point k-mesh for the density of states): 4.7 min on 16 vCPUs (AMD EPYC)."]}}